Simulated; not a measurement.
{"material": "amorphous Ti₄₇Zr₂₇Ni₂₆", "nominal_atomic_percent": {"Ni": 26.0, "Ti": 47.0, "Zr": 27.0}, "how_its_cells_were_made": "The learned potential PET-MAD-S 1.6 cooled 6 melts of about 100 atoms (starting temperature 1600 to 1900 K) at 13 to 15 K/ps, with its pressure corrected to DFT's, to 45% of their starting temperature, and then to 300 K in a few ps. VASP, in r²SCAN at one k-point, without spin, then relaxed each glass's atoms and volume at 0 K. So fast a quench leaves more disorder than a real glass has, and the composition may really crystallise or unmix.", "cell": "Number 6 of 6. One cell's values scatter about the glass's.", "atoms_in_the_cell": {"Ni": 26, "Ti": 47, "Zr": 27}, "structure": {"method": "A learned potential's quench, relaxed in r²SCAN by VASP.", "cubic_cell_side_angstrom": 11.925, "positions_angstrom": {"Ni": [[9.53, 9.49, 7.76], [3.8, 5.98, 11.83], [9.76, 3.34, 9.32], [4.17, 2.34, 7.24], [8.06, 1.6, 1.05], [5.74, 7.78, 11.51], [0.08, 9.97, 8.45], [9.54, 10.02, 0.23], [4.72, 7.01, 6.57], [1.22, 4.4, 4.18], [10.03, 3.73, 3.54], [4.16, 9.76, 0.34], [10.48, 3.04, 6.95], [3.94, 10.84, 5.06], [0.32, 7.51, 1.43], [5.95, 11.77, 1.21], [11.02, 9.57, 5.7], [0.79, 11.81, 10.15], [1.35, 1.51, 0.02], [4.23, 11.84, 8.43], [6.2, 5.69, 8.45], [0.7, 0.58, 2.35], [7.19, 7.01, 1.61], [9.92, 5.41, 10.47], [6.88, 10.8, 3.53], [2.3, 8.84, 2.16]], "Ti": [[4.89, 4.01, 10.0], [6.79, 9.41, 1.1], [1.3, 2.96, 2.3], [3.94, 4.72, 7.71], [9.68, 1.81, 11.04], [2.45, 10.22, 9.6], [5.7, 3.15, 5.06], [5.73, 1.03, 3.27], [4.37, 10.52, 2.67], [11.69, 9.74, 1.81], [1.87, 10.9, 0.67], [4.19, 3.62, 2.47], [6.71, 3.51, 7.62], [10.46, 1.98, 1.97], [8.62, 11.41, 2.0], [11.92, 3.44, 11.59], [10.04, 11.1, 9.5], [6.66, 5.78, 5.95], [11.52, 7.54, 7.22], [7.45, 3.56, 10.31], [0.16, 6.31, 11.27], [11.91, 9.3, 10.99], [2.0, 6.43, 6.69], [11.32, 5.22, 2.16], [5.75, 2.35, 0.27], [8.3, 10.42, 5.62], [5.45, 9.93, 10.05], [10.74, 11.41, 3.78], [10.76, 11.67, 6.69], [2.37, 5.15, 10.01], [5.83, 1.45, 9.13], [5.79, 5.71, 3.34], [11.59, 1.56, 8.73], [10.04, 7.73, 9.5], [8.53, 3.75, 5.51], [9.27, 7.77, 5.84], [8.09, 9.19, 10.44], [3.07, 3.55, 0.15], [1.61, 9.21, 6.65], [1.48, 7.66, 9.16], [11.21, 11.91, 0.16], [5.92, 5.14, 0.5], [3.37, 1.18, 1.72], [7.25, 10.93, 8.28], [2.46, 8.11, 11.69], [7.48, 6.46, 10.45], [4.62, 7.69, 1.78]], "Zr": [[8.66, 1.15, 4.53], [4.11, 0.28, 11.21], [3.44, 8.15, 4.46], [0.33, 7.7, 4.2], [11.17, 5.15, 5.55], [5.89, 0.45, 6.17], [8.95, 4.45, 0.59], [11.68, 1.95, 4.89], [1.56, 10.82, 4.1], [9.33, 8.89, 3.23], [9.66, 7.47, 0.55], [4.34, 7.25, 9.39], [1.94, 0.13, 7.18], [4.46, 9.58, 7.19], [7.56, 11.83, 11.02], [2.25, 5.89, 2.06], [6.42, 8.42, 4.37], [3.56, 4.98, 4.93], [3.14, 1.61, 4.57], [1.58, 3.22, 6.79], [8.62, 1.41, 7.91], [8.7, 6.05, 3.5], [7.1, 8.15, 7.86], [11.85, 4.8, 8.72], [8.95, 5.48, 7.85], [2.48, 2.17, 9.5], [7.33, 3.32, 2.69]]}}, "density": {"method": "The volume that VASP's r²SCAN gave after the learned potential's quench.", "known_error": "Against 31 measured amorphous metals it was 3% high on average, and its root-mean-square error in a change was 9%.", "g_per_cm3": 6.11}, "resistivity": {"method": "Calculated by the Kubo–Greenwood formula, in r²SCAN without spin, by our plane-wave PAW DFT code, at 500 eV on a shifted 3×3×3 mesh. The formula's delta function is broadened to a half-width of 0.1 eV at 1/e of its height. The conductivity is averaged over the axes. The structure is VASP's relaxed one, with no thermal motion, so the temperature enters only by the Fermi function. Spin–orbit coupling, localisation beyond the cell, and a real sample's impurities, voids and surfaces are left out.", "known_error": "It narrowly missed our bar on 93 measured amorphous metals with under 40% of Mn, Fe and Co. It was about 10% low on average, and the root-mean-square error of the logarithm was 26% (32% among films), against 53% for one constant. By a split made afterwards, the 71 that are based on transition metals give 21% against 28%, with 83% of clearly different pairs in the right order, where our bar is 85%. All ten that measure over 300 µΩ cm came out at 0.4 to 0.7 of that. Only one of the 93 held nitrogen, and none was a boride or phosphide of an early transition metal.", "at_300_k_microohm_cm": 172.0, "at_other_broadenings_microohm_cm": {"0.05 eV": 172.0, "0.2 eV": 168.0, "0.4 eV": 163.0}, "notes_on_the_results": {"cautions": ["Among the checked alloys that were calculated at 100 to 200 µΩ cm, one constant did as well as this method (22%), so a small difference from another such alloy may not be real."]}}, "density_of_states": {"method": "Our sums over the same levels, in r²SCAN without spin, by our plane-wave PAW DFT code, each broadened by exp(−x²/s²) with s = 0.15 eV, and counting both spins.", "known_error": "It wasn't checked against measurements. A measured Sommerfeld coefficient is larger than the bare one, by the electrons' coupling to vibrations and spins.", "at_the_fermi_level_per_ev_and_atom": 1.1}, "run_times": ["r²SCAN ground state and Kubo–Greenwood sums in our DFT code (100 atoms): 331 s on 16 vCPUs (AMD EPYC)."]}